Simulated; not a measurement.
{"formula": "TaSe2", "space_group": "P6_3mc", "property": "one free layer's structure and bands, and the energy to peel it off the crystal", "method": {"name": "r²SCAN+rVV10", "program": "dft", "known_error": "Layers with moments or a Hubbard U are all but untested against measurement, and in our tests of r²SCAN+rVV10 on others its exfoliation energies lay within the wide scatter of measurements for three crystals and 35% under the one measurement for a fourth, and of gapless layers only graphene has been compared, whose work function it put 0.3 eV too low."}, "notes": ["The layer's values leave out spin–orbit coupling.", "The free layer keeps the order of spins that it has within the crystal, and no other was tried.", "r²SCAN can give a metal moments that the real one lacks, so the layer's may be false, and so may the bands that it has with them.", "The shortest contact between the crystal's layers is Se–Se.", "The layer was relaxed with about 14 Å of vacuum between its images, keeping its symmetry, and wasn't tested for distortions or unstable vibrations. Its cell is converged to about 0.3% by its stress, with any steps made between relaxations in fixed cells.", "The space group and the ground state are the bulk crystal's, as are the sizes of the errors in the later notes, though their warnings about the method hold for the layer too.", "The remaining notes are on the crystal's structure and ground state.", "The magnetic orders were compared without spin–orbit coupling, which is strong on Ta, and can change which is lowest."], "caution": "The crystal's structure or ground state is in some doubt; see the notes after the results.", "values": {"exfoliation_energy_meV_per_Å2": 22.7, "exfoliation_energy_meV_per_atom": 78, "layer_band_gap_eV": 0.0, "layer_states_at_fermi_level_per_eV_per_atom": 0.46, "layer_work_function_eV": 5.46, "layer_magnetic_order": "ferromagnetic", "layer_net_moment_μB_per_formula_unit": 0.81, "layer_thickness_between_outermost_nuclei_Å": 3.33, "layer_strain_when_freed_percent": 0.0, "layer_spacing_in_the_crystal_Å": 6.47, "shortest_contact_between_layers_Å": 3.71}, "structure": {"free_layer": {"layer_group_in_its_standard_setting": "p-6m2", "cell": {"a": 3.455, "b": 3.455, "gamma": 120.0}, "columns": ["element", "x", "y", "height_Å", "moment_within_its_sphere_μB"], "atoms": [["Ta", 0.6667, 0.3333, 0.0, 0.41], ["Se", 0.0, 0.0, -1.665, 0.01], ["Se", 0.0, 0.0, 1.665, 0.01]], "relaxed_in": "r²SCAN+rVV10"}, "bulk_crystal": {"cell": {"a": 3.455, "c": 25.884}, "sites": [["Ta", "2b", "1/3", "2/3", 0], ["Ta", "2b", "1/3", "2/3", 0.2492], ["Se", "2a", 0, 0, 0.0642], ["Se", "2a", 0, 0, 0.4356], ["Se", "2b", "1/3", "2/3", 0.685], ["Se", "2b", "1/3", "2/3", 0.8136]], "relaxed_in": "r²SCAN+rVV10", "starting_structure": "a calculated one from the Materials Project"}}, "ground_state": {"method": "r²SCAN+rVV10", "program": "dft", "energy_above_hull_meV_per_atom": 0, "magnetic_order": "ferromagnetic", "kind_of_order_is_decided_in_this_method": false}, "notes_on_the_results": {"notes": ["The remaining notes are on the crystal's structure and ground state.", "The magnetic order is undecided, since the lowest states are too close to rank with confidence. DFT often gives a metal weak moments that the real one lacks, so this one's may not be real.", "Spin–orbit coupling takes the ground state's density of states at the Fermi level from 0.45 to 0.61 per eV per atom. So large a change may come from a sharp peak, and is then unreliable.", "Spin–orbit coupling takes the ground state's largest spin moment from 0.41 to 0.27 μB."]}, "run_times": {"this_property": ["r²SCAN+rVV10 single point, 5 runs (12 atoms, 768 k-points, spin-polarised): 30 s to 2.2 min each on 16 vCPUs (AMD EPYC), summing to 6.8 min.", "r²SCAN+rVV10 single point, 3 runs (3 atoms, 256 k-points, spin-polarised, cell with vacuum): 11 to 20 s each on 4 vCPUs, summing to 49 s.", "r²SCAN+rVV10 relaxation in a fixed cell, 4 runs (3 atoms, 256 k-points, spin-polarised, cell with vacuum): from 22 s (2 steps) to 25 s (3 steps) on 4 vCPUs (Intel Xeon), summing to 94 s.", "r²SCAN+rVV10 single point with band energies (3 atoms, 256 k-points, bands at 135 k-points, spin-polarised, cell with vacuum): 13 s on 16 vCPUs (AMD EPYC).", "r²SCAN+rVV10 single point with band energies, 2 runs (3 atoms, 256 k-points, spin-polarised, cell with vacuum): 16 s (bands at 28 k-points) and 27 s (bands at 81 k-points) on 4 vCPUs (Intel Xeon).", "Together these used 2.1 vCPU-hours."]}}